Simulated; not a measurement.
{"formula": "Mg4Sn5", "space_group": "I4/mmm", "property": "relaxed structure and formation energy", "method": {"name": "r²SCAN", "program": "dft", "known_error": "On alloys and other crystals with few anions or none in our tests, it missed measured formation enthalpies by 0.05 eV per atom and volumes by 1.5% on average. Its competing phases and elements may have used any of our builds. Put on one zero, their energies agreed within 0.13 meV per atom in nine of ten, but about one magnetic run in fifty ended in another state."}, "notes": ["A learned potential took the relaxation's first steps, and DFT finished it. No distortion of lower symmetry was looked for, except any that an order of spins or orbitals brings, so the crystal may be unstable against one.", "The values with spin–orbit coupling rest on a further run, with no atom moved. All the others leave it out.", "The hull is built from a list of measured and predicted phases of these elements, in the same method. Most of those were relaxed by a learned potential and then loosely by DFT, which in a few left the potential's cell as it was.", "The states at the Fermi level are averaged over about 0.1 eV.", "A label such as Sn1 counts that element's sites, in the structure's order.", "The formation energy is relative to hcp Mg and grey Sn.", "Our list of phases has no other structure of this formula, so none was compared.", "r²SCAN puts grey tin, the reference for Sn, about 0.1 eV per atom too far below white tin, the metal (against the real difference in Mehl et al., arXiv:2010.07168). So a metal's formation energy can be about 0.1 eV too high for each Sn atom, as our fit to measured intermetallics also finds, with a wide scatter. That changes its energy above the hull only where elemental Sn is a competing phase."], "values": {"formation_energy_eV_per_atom": 0.006, "energy_above_hull_meV_per_atom": 180, "cohesive_energy_eV_per_atom": 2.57, "band_gap_eV": 0.0, "states_at_fermi_level_per_eV_per_atom": 0.45, "unenhanced_sommerfeld_coefficient_mJ_per_K2_per_mol_of_atoms": 1.06, "density_g_per_cm3": 5.27, "volume_Å3_per_atom": 24.17, "magnetic_order": "none", "formation_energy_with_spin_orbit_eV_per_atom": 0.008, "band_gap_with_spin_orbit_eV": 0.0, "states_at_fermi_level_with_spin_orbit_per_eV_per_atom": 0.45, "dimensions_of_bonding": 3, "is_polar": false, "nearest_neighbours_Å": {"Mg–Sn": 3.15}, "neighbours": {"Mg": "8 Sn (4 at 3.15, 2 at 3.19 and 2 at 3.36 Å) and 4 Mg (2 at 3.24 and 2 at 3.31 Å)", "Sn1": "8 Mg at 3.19 Å and 4 Sn at 3.23 Å [cuboctahedron]", "Sn2": "6 Mg (4 at 3.15 and 2 at 3.36 Å) and 6 Sn (1 at 3.23, 4 at 3.32 and 1 at 3.56 Å) [cuboctahedron]"}, "lowest_mixture_of_other_formulas": [{"formula": "Mg2Sn", "space_group": "Fm-3m", "share_of_atoms": 0.667, "formation_energy_eV_per_atom": -0.26, "structure_is_from": "the Materials Project"}, {"formula": "Sn", "share_of_atoms": 0.333}], "energy_above_that_mixture_meV_per_atom": 180}, "structure": {"cell": {"a": 10.03, "c": 4.324}, "sites": [["Mg", "8h", 0.335, 0.335, 0], ["Sn", "2a", 0, 0, 0], ["Sn", "8i", 0.3224, 0, 0]], "relaxed_in": "r²SCAN", "before_relaxation": {"source": "a calculated one from the Alexandria database", "space_group": "I4/mmm", "cell": {"a": 10.029, "c": 4.427}, "sites": [["Mg", "8h", 0.3346, 0.3346, 0], ["Sn", "2a", 0, 0, 0], ["Sn", "8i", 0.3244, 0, 0]]}}, "notes_on_the_results": {"notes": ["No lower state came from starting with parallel or opposed spins."]}, "run_times": {"relaxation_and_ground_state": ["The learned potential PET-MAD, first guess at the structure, which DFT may not use (9 atoms): 19 s on 4 vCPUs (Intel Xeon).", "r²SCAN single point, 10 runs: from 7 s (9 atoms, 160 k-points, light settings) to 20 s (18 atoms, 80 k-points, spin-polarised, light settings) on 4 vCPUs, summing to 2.2 min.", "r²SCAN relaxation (9 atoms, 180 k-points, 6 steps): 18 s on 4 vCPUs (AMD EPYC).", "r²SCAN single point with band energies (9 atoms, 192 k-points, bands at 129 k-points): 9 s on 16 vCPUs (AMD EPYC).", "r²SCAN single point with density of states (9 atoms, 81 k-points, 648-point k-mesh for the density of states): 14 s on 4 vCPUs (Intel Xeon).", "r²SCAN+SOC single point with density of states (9 atoms, 81 k-points, 648-point k-mesh for the density of states): 13 s on 16 vCPUs (AMD EPYC).", "Together these used 18 vCPU-minutes."]}}